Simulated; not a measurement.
{"formula": "La2ScZrSb4", "space_group": "P2/m", "property": "relaxed structure and formation energy", "method": {"name": "r²SCAN+rVV10", "program": "dft"}, "notes": ["A learned potential took the relaxation's first steps, and DFT finished it. No distortion of lower symmetry was looked for, except any that an order of spins or orbitals brings, so the crystal may be unstable against one.", "The values with spin–orbit coupling rest on a further run, with no atom moved. All the others leave it out.", "The hull is built from a list of measured and predicted phases of these elements, in the same method. Most of those were relaxed by a learned potential and then loosely by DFT, which in a few left the potential's cell as it was.", "In our tests the cohesive energies of 22 transition metals missed by 0.4 eV per atom on average, and a compound carries its elements' errors in proportion.", "The states at the Fermi level are averaged over about 0.1 eV.", "A label such as La1 counts that element's sites, in the structure's order.", "Our list of phases has no other structure of this formula, so none was compared."], "structure": {"cell": {"a": 7.553, "b": 4.35, "c": 7.577, "beta": 109.39}, "sites": [["La", "1a", 0, 0, 0], ["La", "1e", 0.5, 0.5, 0], ["Sc", "1f", 0, 0.5, 0.5], ["Zr", "1g", 0.5, 0, 0.5], ["Sb", "2m", 0.2408, 0, 0.7206], ["Sb", "2n", 0.2599, 0.5, 0.279]], "relaxed_in": "r²SCAN+rVV10", "before_relaxation": {"source": "a calculated one from the Alexandria database", "space_group": "P2/m", "cell": {"a": 7.573, "b": 4.371, "c": 7.591, "beta": 109.37}, "sites": [["La", "1a", 0, 0, 0], ["La", "1e", 0.5, 0.5, 0], ["Sc", "1f", 0, 0.5, 0.5], ["Zr", "1g", 0.5, 0, 0.5], ["Sb", "2m", 0.2407, 0, 0.7209], ["Sb", "2n", 0.2595, 0.5, 0.2783]]}}, "values": {"formation_energy_eV_per_atom": -1.218, "energy_above_hull_meV_per_atom": 34, "cohesive_energy_eV_per_atom": 4.95, "band_gap_eV": 0.0, "states_at_fermi_level_per_eV_per_atom": 0.31, "unenhanced_sommerfeld_coefficient_mJ_per_K2_per_mol_of_atoms": 0.73, "density_g_per_cm3": 6.37, "volume_Å3_per_atom": 29.35, "magnetic_order": "none", "formation_energy_with_spin_orbit_eV_per_atom": -1.222, "band_gap_with_spin_orbit_eV": 0.0, "states_at_fermi_level_with_spin_orbit_per_eV_per_atom": 0.32, "dimensions_of_bonding": 3, "is_polar": false, "nearest_neighbours_Å": {"Sc–Sb": 2.97, "Zr–Sb": 2.97, "La–Sb": 3.21}, "neighbours": {"La1": "6 Sb (4 at 3.21 and 2 at 3.22 Å) [octahedron, angles 85 to 95°]", "La2": "6 Sb at 3.21 Å [octahedron, angles 85 to 95°]", "Sc": "6 Sb at 2.97 Å [octahedron, angles 85 to 95°]", "Zr": "6 Sb at 2.97 Å [octahedron, angles 86 to 94°]", "Sb1": "1 Zr at 2.97 Å, 2 Sc at 2.97 Å and 3 La (2 at 3.21 and 1 at 3.22 Å)", "Sb2": "2 Zr at 2.97 Å, 1 Sc at 2.97 Å and 3 La at 3.21 Å"}, "lowest_mixture_of_other_formulas": [{"formula": "LaSb", "space_group": "Fm-3m", "share_of_atoms": 0.5, "formation_energy_eV_per_atom": -1.52, "structure_is_from": "the Materials Project"}, {"formula": "ScSb", "space_group": "Fm-3m", "share_of_atoms": 0.25, "formation_energy_eV_per_atom": -1.13, "structure_is_from": "the Materials Project"}, {"formula": "ZrSb", "space_group": "P2_13", "share_of_atoms": 0.25, "formation_energy_eV_per_atom": -0.836, "structure_is_from": "the Materials Project"}], "energy_above_that_mixture_meV_per_atom": 34}, "notes_on_the_results": {"notes": ["The formation energy is relative to double hcp La, hcp Sc (ferromagnetic in r²SCAN+rVV10, unlike the real metal; the moments lower that metal by about 40 meV per Sc atom), ω-Zr (lower in r²SCAN+rVV10 than its usual form) and rhombohedral Sb.", "No lower state came from starting with parallel or opposed spins."], "on_the_method": {"known_error": "On compounds with a large volume per atom in our tests, it missed measured formation enthalpies by 0.06 eV per atom and volumes by 1.7% on average. Its competing phases and elements may have used any of our builds. Put on one zero, their energies agreed within 0.13 meV per atom in nine of ten, but about one magnetic run in fifty ended in another state."}}, "run_times": {"relaxation_and_ground_state": ["The learned potential PET-MAD, first guess at the structure, which DFT may not use (8 atoms): 11 s on 4 vCPUs (AMD EPYC).", "r²SCAN+rVV10 single point, 2 runs (8 atoms): 14 s (128 k-points, light settings) and 15 s (48 k-points, spin-polarised) on 4 vCPUs (AMD EPYC).", "r²SCAN+rVV10 single point, 8 runs: from 8 s (8 atoms, 128 k-points, spin-polarised, light settings) to 21 s (16 atoms, 64 k-points, spin-polarised, light settings) on 16 vCPUs (AMD EPYC), summing to 1.8 min.", "r²SCAN+rVV10 relaxation (8 atoms, 168 k-points, 4 steps): 13 s on 16 vCPUs (AMD EPYC).", "r²SCAN+rVV10 single point with band energies (8 atoms, 210 k-points, bands at 265 k-points): 14 s on 16 vCPUs (AMD EPYC).", "r²SCAN+rVV10 single point with density of states (8 atoms, 80 k-points, 640-point k-mesh for the density of states): 12 s on 16 vCPUs (AMD EPYC).", "r²SCAN+rVV10+SOC single point with density of states (8 atoms, 80 k-points, 640-point k-mesh for the density of states): 44 s on 16 vCPUs (AMD EPYC).", "Together these used 54 vCPU-minutes."]}}